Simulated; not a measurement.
{"formula": "Y2MnNiGe4", "space_group": "Amm2", "property": "Bader charges", "method": {"name": "r²SCAN, with Bader's analysis of the density", "program": "our DFT code", "known_error": "In our tests on over 100 crystals, our DFT code's and VASP's mean charges of an element differed by 0.01 e in the median, and by about 0.3 e at most, in perchlorates, where our DFT code's match a calculation with all the electrons."}, "notes": ["Sites are numbered by element in the order of the structure's list, and are given only where an element's atoms differ by 0.05 e or more.", "A Bader charge is not an oxidation state: in a salt it's usually smaller, and in an alloy it also counts how the atoms share the space.", "Our own script averages the atoms' charges, and gives any maximum of the density on a bond between two like atoms of a non-metal or metalloid to those atoms.", "Electrons between the atoms, as in an electride, count as an atom's unless the density has a maximum there.", "The remaining notes are on the crystal's structure and ground state.", "r²SCAN can give a metal moments that are too large, or that the real one lacks, and can choose the wrong order."], "structure": {"cell": {"a": 4.26, "b": 4.15, "c": 16.793}, "sites": [["Y", "2a", 0, 0, 0], ["Y", "2b", 0.5, 0, 0.2109], ["Mn", "2a", 0, 0, 0.7855], ["Ni", "2b", 0.5, 0, 0.429], ["Ge", "2a", 0, 0, 0.3654], ["Ge", "2a", 0, 0, 0.6439], ["Ge", "2b", 0.5, 0, 0.5641], ["Ge", "2b", 0.5, 0, 0.8601]], "relaxed_in": "r²SCAN", "starting_structure": "a calculated one from the Open Quantum Materials Database"}, "values": {"mean_charges_e": {"Y": 1.7, "Mn": 0.16, "Ni": -0.51, "Ge": -0.76}, "charges_of_unlike_sites_e": {"Ge1": -0.6, "Ge2": -1.1, "Ge3": -0.82, "Ge4": -0.55}, "mean_basin_volumes_Å3": {"Y": 16.2, "Mn": 14.4, "Ni": 14.5, "Ge": 21.8}}, "ground_state": {"method": "r²SCAN", "program": "our DFT code", "energy_above_hull_meV_per_atom": 95, "magnetic_order": "antiferromagnetic"}, "run_times": {"this_property": ["Our DFT code, r²SCAN single point with Bader charges (16 atoms, 288 k-points, spin-polarised): 48 s on 16 vCPUs (AMD EPYC)."]}}